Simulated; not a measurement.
{"series": "The ions of TaClₙ(OMe), in the gas", "what_changes": "the number of Cl ligands, n", "about": "These values are gathered from the members' own records, and the series may have further members that aren't given here. A pair of members is compared in the methods that have both. The methods disagree on it if two put it in opposite orders, each by more than any stated margin, and it's otherwise too close to tell if one is within that margin. Signs are counted likewise. A percentage is null where the mean size is within the margin. Agreement between methods doesn't show that they're right.", "quantities": [{"quantity": "the vertical ionisation energy, in eV", "methods_and_checks": ["Single points in PySCF, in a triple-zeta basis with diffuse functions (quadruple zeta for CCSD(T)), on ωB97X-D3(BJ) structures, with a shared spin–orbit shift and, unless the value is vertical, zero-point energy. A member may never have been made. The check that follows covers only the members that are marked as within it. On 24 measured vertical ionisation energies of transition metals' compounds (d⁰ and d¹⁰ halides and oxides, metallocenes and two carbonyls), ωB97M-V is off by a mean of 0.22 eV (2.3%), which passes the limit of 5% that was set beforehand, as do its trends."], "members": [{"member": "Ta(OMe)", "note": "In the reference determinant of CCSD(T), Ta(OMe) is a mixture of spins (⟨S²⟩ is 2.18, against 2.00 for a pure triplet), which makes CCSD(T) and B2GP-PLYP-D3(BJ) less sure.", "ωB97M-V": 6.72, "PBE0-D3(BJ)": 6.41, "r²SCAN-D4": 6.29, "B2GP-PLYP-D3(BJ)": 6.52, "CCSD(T)": 6.7}, {"member": "TaCl(OMe)", "note": "The methods disagree on the spin of TaCl(OMe): the quartet is lower in PBE0-D3(BJ) and r²SCAN-D4, by up to 0.14 eV. The relaxed TaCl(OMe) is taken as the doublet in every method. In ωB97M-V, TaCl(OMe) is a mixture of spins (⟨S²⟩ is 0.96, against 0.75 for a pure doublet), and no energy is corrected for that.", "ωB97M-V": 7.57, "PBE0-D3(BJ)": 7.32, "r²SCAN-D4": 7.34, "B2GP-PLYP-D3(BJ)": 7.31, "CCSD(T)": 7.43}, {"member": "TaCl2(OMe)", "note": "In ωB97M-V, TaCl2(OMe) is a mixture of spins (⟨S²⟩ is 0.26, against 0.00 for a pure singlet), and no energy is corrected for that.", "ωB97M-V": 7.1, "PBE0-D3(BJ)": 6.92, "r²SCAN-D4": 6.87, "B2GP-PLYP-D3(BJ)": 6.89, "CCSD(T)": 7.0}, {"member": "TaCl3(OMe)", "ωB97M-V": 7.36, "PBE0-D3(BJ)": 7.24, "r²SCAN-D4": 7.12, "B2GP-PLYP-D3(BJ)": 7.08, "CCSD(T)": 7.16}, {"member": "TaCl4(OMe)", "ωB97M-V": 10.81, "PBE0-D3(BJ)": 10.48, "r²SCAN-D4": 10.18, "B2GP-PLYP-D3(BJ)": 10.71, "CCSD(T)": 10.8}], "agreement": {"margin": 0.05, "all methods": {"on_each_member's_sign": {"agree": 5, "disagree": 0}, "on_each_pair's_order": {"agree": 10, "disagree": 0}}, "PBE0-D3(BJ) against ωB97M-V": {"on_each_member's_sign": {"agree": 5, "disagree": 0}, "on_each_pair's_order": {"agree": 10, "disagree": 0}, "mean_difference": -0.238, "mean_absolute_difference_as_percent_of_the_mean_size": 3.0, "mean_absolute_difference_in_changes_between_members_as_percent_of_their_mean_size": 6.4}, "r²SCAN-D4 against ωB97M-V": {"on_each_member's_sign": {"agree": 5, "disagree": 0}, "on_each_pair's_order": {"agree": 10, "disagree": 0}, "mean_difference": -0.352, "mean_absolute_difference_as_percent_of_the_mean_size": 4.4, "mean_absolute_difference_in_changes_between_members_as_percent_of_their_mean_size": 11.6}, "B2GP-PLYP-D3(BJ) against ωB97M-V": {"on_each_member's_sign": {"agree": 5, "disagree": 0}, "on_each_pair's_order": {"agree": 10, "disagree": 0}, "mean_difference": -0.21, "mean_absolute_difference_as_percent_of_the_mean_size": 2.7, "mean_absolute_difference_in_changes_between_members_as_percent_of_their_mean_size": 4.9}, "CCSD(T) against ωB97M-V": {"on_each_member's_sign": {"agree": 5, "disagree": 0}, "on_each_pair's_order": {"agree": 10, "disagree": 0}, "mean_difference": -0.094, "mean_absolute_difference_as_percent_of_the_mean_size": 1.2, "mean_absolute_difference_in_changes_between_members_as_percent_of_their_mean_size": 5.8}}}, {"quantity": "the adiabatic ionisation energy, in eV", "methods_and_checks": ["Single points in PySCF, in a triple-zeta basis with diffuse functions (quadruple zeta for CCSD(T)), on ωB97X-D3(BJ) structures, with a shared spin–orbit shift and, unless the value is vertical, zero-point energy. A member may never have been made. Each ion has the lowest form that any start reached. Other isomers weren't searched for, and may lie lower. The check that follows covers only the members that are marked as within it. On 23 measured adiabatic ionisation energies of transition metals' compounds (small oxides, carbonyls, Cp compounds and three monofluorides), ωB97M-V is off by a mean of 0.22 eV (2.9%), which passes the limit of 5% that was set beforehand, as do its trends."], "members": [{"member": "Ta(OMe)", "note": "In the reference determinant of CCSD(T), Ta(OMe) is a mixture of spins (⟨S²⟩ is 2.18, against 2.00 for a pure triplet), which makes CCSD(T) and B2GP-PLYP-D3(BJ) less sure. The doublet of Ta(OMe)⁺ lies too close to its quartet to be sure of its spin.", "ωB97M-V": 6.65, "PBE0-D3(BJ)": 6.34, "r²SCAN-D4": 6.22, "B2GP-PLYP-D3(BJ)": 6.45, "CCSD(T)": 6.64}, {"member": "TaCl(OMe)", "note": "The methods disagree on the spin of TaCl(OMe): the quartet is lower in PBE0-D3(BJ) and r²SCAN-D4, by up to 0.14 eV. The relaxed TaCl(OMe) is taken as the doublet in every method. In ωB97M-V, TaCl(OMe) is a mixture of spins (⟨S²⟩ is 0.96, against 0.75 for a pure doublet), and no energy is corrected for that.", "ωB97M-V": 7.31, "PBE0-D3(BJ)": 7.07, "r²SCAN-D4": 7.09, "B2GP-PLYP-D3(BJ)": 7.12, "CCSD(T)": 7.27}, {"member": "TaCl2(OMe)", "note": "In ωB97M-V, TaCl2(OMe) is a mixture of spins (⟨S²⟩ is 0.26, against 0.00 for a pure singlet), and no energy is corrected for that.", "ωB97M-V": 6.98, "PBE0-D3(BJ)": 6.81, "r²SCAN-D4": 6.76, "B2GP-PLYP-D3(BJ)": 6.78, "CCSD(T)": 6.91}, {"member": "TaCl3(OMe)", "ωB97M-V": 6.5, "PBE0-D3(BJ)": 6.4, "r²SCAN-D4": 6.31, "B2GP-PLYP-D3(BJ)": 6.27, "CCSD(T)": 6.38}, {"member": "TaCl4(OMe)", "ωB97M-V": 9.79, "PBE0-D3(BJ)": 9.63, "r²SCAN-D4": 9.6, "B2GP-PLYP-D3(BJ)": 9.74, "CCSD(T)": 9.85}], "agreement": {"margin": 0.05, "all methods": {"on_each_member's_sign": {"agree": 5, "disagree": 0}, "on_each_pair's_order": {"agree": 9, "disagree": 1}}, "PBE0-D3(BJ) against ωB97M-V": {"on_each_member's_sign": {"agree": 5, "disagree": 0}, "on_each_pair's_order": {"agree": 9, "disagree": 1}, "mean_difference": -0.196, "mean_absolute_difference_as_percent_of_the_mean_size": 2.6, "mean_absolute_difference_in_changes_between_members_as_percent_of_their_mean_size": 6.9}, "r²SCAN-D4 against ωB97M-V": {"on_each_member's_sign": {"agree": 5, "disagree": 0}, "on_each_pair's_order": {"agree": 9, "disagree": 1}, "mean_difference": -0.25, "mean_absolute_difference_as_percent_of_the_mean_size": 3.4, "mean_absolute_difference_in_changes_between_members_as_percent_of_their_mean_size": 7.0}, "B2GP-PLYP-D3(BJ) against ωB97M-V": {"on_each_member's_sign": {"agree": 5, "disagree": 0}, "on_each_pair's_order": {"agree": 10, "disagree": 0}, "mean_difference": -0.174, "mean_absolute_difference_as_percent_of_the_mean_size": 2.3, "mean_absolute_difference_in_changes_between_members_as_percent_of_their_mean_size": 5.1}, "CCSD(T) against ωB97M-V": {"on_each_member's_sign": {"agree": 5, "disagree": 0}, "on_each_pair's_order": {"agree": 10, "disagree": 0}, "mean_difference": -0.036, "mean_absolute_difference_in_changes_between_members_as_percent_of_their_mean_size": 5.8}}}, {"quantity": "the adiabatic electron affinity, in eV", "methods_and_checks": ["Single points in PySCF, in a triple-zeta basis with diffuse functions (quadruple zeta for CCSD(T)), on ωB97X-D3(BJ) structures, with a shared spin–orbit shift and, unless the value is vertical, zero-point energy. A member may never have been made. Each ion has the lowest form that any start reached. Other isomers weren't searched for, and may lie lower. The check that follows covers only the members that are marked as within it. On 36 measured adiabatic electron affinities of transition metals' compounds (mostly oxides and carbonyls, with only two halides), ωB97M-V is off by a mean of 0.20 eV (9.8%), which passes the limit of 12% that was set beforehand, as do its trends."], "members": [{"member": "Ta(OMe)", "note": "In the reference determinant of CCSD(T), Ta(OMe) is a mixture of spins (⟨S²⟩ is 2.18, against 2.00 for a pure triplet), which makes CCSD(T) and B2GP-PLYP-D3(BJ) less sure.", "ωB97M-V": 0.29, "PBE0-D3(BJ)": 0.42, "r²SCAN-D4": 0.54, "B2GP-PLYP-D3(BJ)": 0.26, "CCSD(T)": 0.32}, {"member": "TaCl(OMe)", "note": "The methods disagree on the spin of TaCl(OMe): the quartet is lower in PBE0-D3(BJ) and r²SCAN-D4, by up to 0.14 eV. The relaxed TaCl(OMe) is taken as the doublet in every method. The methods disagree on the spin of TaCl(OMe)⁻: the singlet is lower in r²SCAN-D4, by up to 0.09 eV. The relaxed TaCl(OMe)⁻ is taken as the triplet in every method. Its own record has more doubts.", "ωB97M-V": 0.84, "PBE0-D3(BJ)": 0.83, "r²SCAN-D4": 0.62, "CCSD(T)": 0.92}, {"member": "TaCl2(OMe)", "note": "In ωB97M-V, TaCl2(OMe) is a mixture of spins (⟨S²⟩ is 0.26, against 0.00 for a pure singlet), and no energy is corrected for that."}, {"member": "TaCl3(OMe)", "note": "In ωB97M-V, TaCl3(OMe)⁻ is a mixture of spins (⟨S²⟩ is 0.17, against 0.00 for a pure singlet), and no energy is corrected for that.", "ωB97M-V": 1.64, "PBE0-D3(BJ)": 1.41, "r²SCAN-D4": 1.43, "B2GP-PLYP-D3(BJ)": 1.49, "CCSD(T)": 1.71}, {"member": "TaCl4(OMe)", "ωB97M-V": 2.27, "PBE0-D3(BJ)": 2.03, "r²SCAN-D4": 1.88, "B2GP-PLYP-D3(BJ)": 1.98, "CCSD(T)": 2.11}]}, {"quantity": "the peak of the total cross section for ionisation by electrons, in Å²", "methods_and_checks": ["The binary-encounter-Bethe (BEB) model, on PySCF's Hartree–Fock orbitals with its threshold moved to DFT's ionisation energy, or on G₀W₀'s levels from ωB97X-D3(BJ). Both have core potentials beyond Ne. On 1 measured peak cross section of a transition metal's compound, BEB on Hartree–Fock's levels is off by 0.30 Å² (2.0%), but that is too few to judge."], "members": [{"member": "Ta(OMe)", "note": "In the reference determinant of CCSD(T), Ta(OMe) is a mixture of spins (⟨S²⟩ is 2.18, against 2.00 for a pure triplet), which makes CCSD(T) and B2GP-PLYP-D3(BJ) less sure.", "BEB on Hartree–Fock's levels": 10.2, "BEB on G₀W₀'s levels": 12.3}, {"member": "TaCl(OMe)", "note": "The methods disagree on the spin of TaCl(OMe): the quartet is lower in PBE0-D3(BJ) and r²SCAN-D4, by up to 0.14 eV. The relaxed TaCl(OMe) is taken as the doublet in every method. In ωB97M-V, TaCl(OMe) is a mixture of spins (⟨S²⟩ is 0.96, against 0.75 for a pure doublet), and no energy is corrected for that.", "BEB on Hartree–Fock's levels": 12.4, "BEB on G₀W₀'s levels": 14.2}, {"member": "TaCl2(OMe)", "note": "In ωB97M-V, TaCl2(OMe) is a mixture of spins (⟨S²⟩ is 0.26, against 0.00 for a pure singlet), and no energy is corrected for that.", "BEB on Hartree–Fock's levels": 15.2, "BEB on G₀W₀'s levels": 17.1}, {"member": "TaCl3(OMe)", "BEB on Hartree–Fock's levels": 17.0, "BEB on G₀W₀'s levels": 19.7}, {"member": "TaCl4(OMe)", "BEB on Hartree–Fock's levels": 19.3, "BEB on G₀W₀'s levels": 22.6}], "agreement": {"BEB on G₀W₀'s levels against BEB on Hartree–Fock's levels": {"on_each_member's_sign": {"agree": 5, "disagree": 0}, "on_each_pair's_order": {"agree": 10, "disagree": 0}, "mean_difference": 2.36, "mean_absolute_difference_as_percent_of_the_mean_size": 15.9, "mean_absolute_difference_in_changes_between_members_as_percent_of_their_mean_size": 16.7}}}, {"quantity": "the mean static electronic polarisability, in Å³", "methods_and_checks": ["ωB97M-V without its VV10 term, in PySCF, with all electrons in x2c-TZVPPall and diffuse functions. The polarisability is the electronic part alone, from the dipole in small static fields. The check that follows covers only the members that are marked as within it. On 16 measured polarisabilities (of hydrides, halides, three metallocenes and OsO4), ωB97M-V is off by a mean of 0.31 Å³ (3.6%), which passes the limit of 6% that was set beforehand, as do its trends."], "members": [{"member": "Ta(OMe)", "note": "In the reference determinant of CCSD(T), Ta(OMe) is a mixture of spins (⟨S²⟩ is 2.18, against 2.00 for a pure triplet), which makes CCSD(T) and B2GP-PLYP-D3(BJ) less sure.", "ωB97M-V": 14.7}, {"member": "TaCl(OMe)", "note": "The methods disagree on the spin of TaCl(OMe): the quartet is lower in PBE0-D3(BJ) and r²SCAN-D4, by up to 0.14 eV. The relaxed TaCl(OMe) is taken as the doublet in every method. In ωB97M-V, TaCl(OMe) is a mixture of spins (⟨S²⟩ is 0.96, against 0.75 for a pure doublet), and no energy is corrected for that.", "ωB97M-V": 13.1}, {"member": "TaCl2(OMe)", "note": "In ωB97M-V, TaCl2(OMe) is a mixture of spins (⟨S²⟩ is 0.26, against 0.00 for a pure singlet), and no energy is corrected for that.", "ωB97M-V": 14.2}, {"member": "TaCl3(OMe)", "ωB97M-V": 15.5}, {"member": "TaCl4(OMe)", "ωB97M-V": 17.7}]}]}